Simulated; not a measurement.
{"formula": "SrCa2Sc6O12", "space_group": "P-3", "property": "electric field gradients and quadrupole couplings", "method": {"name": "r²SCAN", "program": "dft", "known_error": "In our tests on 74 crystals, 83 quadrupole couplings of various elements lay typically 10% from the measured ones, and within 25% four times in five, though small ones can be far off."}, "notes": ["The gradients are for atoms at rest. Vzz is the tensor's principal value of largest size. A coupling is the size of eQVzz/h, for the isotope's tabulated quadrupole moment Q (Stone, IAEA, INDC(NDS)-0833, 2021). A site's number counts its element's sites in the structure's order.", "The remaining notes are on the crystal's structure and ground state.", "The gap in r²SCAN is typically 20 to 30% too narrow, by our tests."], "caution": "Some of these results are doubtful; see the notes after them.", "structure": {"cell": {"a": 9.632, "c": 3.164}, "sites": [["Sr", "1a", 0, 0, 0], ["Ca", "2d", "1/3", "2/3", 0.2483], ["Sc", "6g", 0.002, 0.3501, 0.2552], ["O", "6g", 0.1078, 0.8099, 0.2467], ["O", "6g", 0.1275, 0.525, 0.7498]], "relaxed_in": "r²SCAN", "starting_structure": "a calculated one from the Materials Project"}, "values": {"sites": {"Sr": {"Vzz_1e21_V_per_m2": 21.1, "asymmetry": 0.0, "isotope": "87Sr", "quadrupole_coupling_size_MHz": 155, "highest_NQR_line_MHz": 25.9}, "Ca": {"Vzz_1e21_V_per_m2": -3.83, "asymmetry": 0.0, "isotope": "43Ca", "quadrupole_coupling_size_MHz": 3.78, "highest_NQR_line_MHz": 0.81}, "Sc": {"Vzz_1e21_V_per_m2": 2.57, "asymmetry": 0.14, "Vzz_axis": "at right angles to c", "isotope": "45Sc", "quadrupole_coupling_size_MHz": 13.7, "highest_NQR_line_MHz": 2.92}, "O1": {"Vzz_1e21_V_per_m2": 1.78, "asymmetry": 0.08, "isotope": "17O", "quadrupole_coupling_size_MHz": 1.1, "highest_NQR_line_MHz": 0.33}, "O2": {"Vzz_1e21_V_per_m2": -1.29, "asymmetry": 0.96, "isotope": "17O", "quadrupole_coupling_size_MHz": 0.796, "highest_NQR_line_MHz": 0.212}}}, "ground_state": {"method": "r²SCAN", "program": "dft", "energy_above_hull_meV_per_atom": 30, "magnetic_order": "none"}, "notes_on_the_results": {"notes": ["Among the atoms of Sc, Vzz lies along 3 different directions.", "Where the asymmetry is near 1, Vzz's sign and axis say little."]}, "run_times": {"this_property": ["r²SCAN single point with electric field gradients (21 atoms, 192 k-points): 6 s on 16 vCPUs (AMD EPYC)."]}}